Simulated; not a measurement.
{"formula": "ZrVMn", "space_group": "Amm2", "property": "electric field gradients and quadrupole couplings", "method": {"name": "r²SCAN", "program": "dft", "known_error": "In our tests on 74 crystals, none a known magnet or with a U, 83 quadrupole couplings lay typically 10% from the measured ones, but small ones can be far off, and in four salts with nearly degenerate d orbitals Fe's Mössbauer splittings were mostly 1.6 to 3 times too large."}, "notes": ["The gradients are for atoms at rest. Vzz is the tensor's principal value of largest size. A coupling is the size of eQVzz/h, for the isotope's tabulated quadrupole moment Q (Stone, IAEA, INDC(NDS)-0833, 2021). A site's number counts its element's sites in the structure's order.", "The gradients are those of the magnetic state, whose order, uneven filling of the orbitals or slight distortion can give a site a gradient or an asymmetry that the structure's symmetry forbids. Where it makes a site's atoms differ, the largest is given. An NQR line leaves out the hyperfine field of that order, which would split it.", "The remaining notes are on the crystal's structure and ground state.", "r²SCAN can give a metal moments that are too large, or that the real one lacks, and can choose the wrong order.", "r²SCAN's large moments on V or Mn made several metals' volumes over 5% too large in our tests."], "caution": "Some of these results are doubtful; see the notes after them.", "structure": {"cell": {"a": 8.267, "b": 5.254, "c": 9.093}, "sites": [["Zr", "4c", 0.1867, 0, 0], ["Zr", "4c", 0.3144, 0, 0.3294], ["V", "4c", 0.2539, 0, 0.6678], ["V", "4d", 0, 0.2385, 0.251], ["Mn", "2a", 0, 0, 0.4983], ["Mn", "2b", 0.5, 0, 0.8384], ["Mn", "4e", 0.5, 0.248, 0.083]], "relaxed_in": "r²SCAN", "starting_structure": "a guess, made by putting other elements into another crystal's structure, and relaxing or resizing it with learned potentials"}, "values": {"sites": {"Zr1": {"Vzz_1e21_V_per_m2": 3.92, "asymmetry": 0.98, "isotope": "91Zr", "quadrupole_coupling_size_MHz": 16.7, "highest_NQR_line_MHz": 4.42}, "Zr2": {"Vzz_1e21_V_per_m2": 3.47, "asymmetry": 0.14, "isotope": "91Zr", "quadrupole_coupling_size_MHz": 14.8, "highest_NQR_line_MHz": 4.41}, "V1": {"Vzz_1e21_V_per_m2": -1.82, "asymmetry": 0.23, "Vzz_axis": "towards a neighbouring Mn", "isotope": "51V", "quadrupole_coupling_size_MHz": 2.29, "highest_NQR_line_MHz": 0.489}, "V2": {"Vzz_1e21_V_per_m2": 1.53, "asymmetry": 0.97, "Vzz_axis": "along a", "isotope": "51V", "quadrupole_coupling_size_MHz": 1.92, "highest_NQR_line_MHz": 0.37}, "Mn1": {"Vzz_1e21_V_per_m2": 1.31, "asymmetry": 0.76, "isotope": "55Mn", "quadrupole_coupling_size_MHz": 10.5, "highest_NQR_line_MHz": 2.88}, "Mn2": {"Vzz_1e21_V_per_m2": -1.17, "asymmetry": 0.45, "isotope": "55Mn", "quadrupole_coupling_size_MHz": 9.3, "highest_NQR_line_MHz": 2.69}, "Mn3": {"Vzz_1e21_V_per_m2": 1.91, "asymmetry": 0.86, "isotope": "55Mn", "quadrupole_coupling_size_MHz": 15.2, "highest_NQR_line_MHz": 4.11}}}, "ground_state": {"method": "r²SCAN", "program": "dft", "energy_above_hull_meV_per_atom": 56, "magnetic_order": "antiferromagnetic"}, "notes_on_the_results": {"notes": ["By Löwdin's projections, V1's d orbitals hold 3.95 electrons, and dxy + dx²−y² − (dxz + dyz)/2 − dz² is −0.04, with z along the axis of Vzz; V2's d orbitals hold 4.01 electrons, and dxy + dx²−y² − (dxz + dyz)/2 − dz² is +0.01, with z along the axis of Vzz. These counts move charge from anions to cations, so they compare only between sites with like neighbours, and to about 0.03 electron. A positive imbalance makes Vzz more positive, but uneven p orbitals, which aren't counted, often outweigh it.", "At Zr1, Zr2, Mn1, Mn2 and Mn3, a coarser mesh of k-points may change the gradient by up to a quarter, or by 0.04 × 10²¹ V/m² where it is small.", "Where the asymmetry is near 1, Vzz's sign and axis say little.", "The remaining notes are on the crystal's structure and ground state.", "The crystal lies 56 meV per atom above another structure of this formula, one from OQMD in space group Imma."]}, "run_times": {"this_property": ["r²SCAN single point with electric field gradients, 2 runs (24 atoms, spin-polarised): 2.9 min (224 k-points) and 4.2 min (504 k-points) on 16 vCPUs (Intel Xeon).", "r²SCAN single point (24 atoms, 240 k-points, spin-polarised): 2.6 min on 16 vCPUs (Intel Xeon).", "Together these used 2.6 vCPU-hours."]}}